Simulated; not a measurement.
{"formula": "Hf2AgZn3", "space_group": "Fmmm", "property": "plasma frequency and Fermi velocity", "method": {"name": "r²SCAN", "program": "The DFT code and BoltzTraP2 26.3.1", "known_error": "In our tests on 28 metals, its plasma frequencies missed the measured ones by 13% in the median and were mostly too high, most of all in the magnets Fe and FeSn, at 1.7 and 2.6 times the measured."}, "notes": ["BoltzTraP2 interpolated the bands from 3564 irreducible k-points. The sums over the Fermi surface are at 300 K, without spin–orbit coupling. The plasma frequency is Drude's, unscreened. All electrons are taken to have one mean free path λ, which isn't calculated. Correlations that make electrons heavier are left out."], "values": {"plasma_frequency_eV": 4.69, "rms_fermi_velocity_1e5_m_per_s": 4.57, "resistivity_times_mean_free_path_1e-16_ohm_m2": 10.9, "lowest_plasma_frequency_eV": 3.25, "highest_plasma_frequency_eV": 6.53, "resistivity_times_mean_free_path_along_best_axis_1e-16_ohm_m2": 5.9, "resistivity_times_mean_free_path_along_worst_axis_1e-16_ohm_m2": 20.3}, "structure": {"cell": {"a": 6.09, "b": 8.811, "c": 15.271}, "sites": [["Hf", "8f", 0.25, 0.25, 0.25], ["Hf", "8g", 0.2499, 0, 0], ["Ag", "8i", 0, 0, 0.1667], ["Zn", "8i", 0, 0, 0.3364], ["Zn", "16m", 0, 0.246, 0.4182]], "relaxed_in": "r²SCAN", "starting_structure": "a calculated one from the Alexandria database"}, "ground_state": {"method": "r²SCAN", "program": "dft", "energy_above_hull_meV_per_atom": 72, "magnetic_order": "none"}, "notes_on_the_results": {"notes": ["The plasma frequency is 6.53 eV along a, 3.57 along b and 3.25 along c, with a root mean square of 4.69. On their own k-mesh, these sums have 0.69 states per eV and atom at the Fermi level.", "The resistivity times λ is 5.90 × 10⁻¹⁶ Ω m² along a, 17.6 along b and 20.3 along c, with a harmonic mean of 10.9."]}, "run_times": {"this_property": ["r²SCAN single point with band energies, 11 runs (12 atoms, 240 k-points): from 8 s (bands at 70 k-points) to 47 s (bands at 1,188 k-points) on 16 vCPUs, summing to 5.5 min.", "BoltzTraP2, band interpolation and Boltzmann transport, 4 runs (12 atoms, 8 bands): from 3 s (70 irreducible k-points) to 11 s (1,240 irreducible k-points) on 4 vCPUs (AMD EPYC), summing to 23 s.", "BoltzTraP2, band interpolation and Boltzmann transport (12 atoms, 8 bands, 3,564 irreducible k-points): 40 s on 32 vCPUs (Intel Xeon).", "Together these used 1.8 vCPU-hours."]}}